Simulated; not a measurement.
{"formula": "CaY3Se4", "space_group": "I4/mmm", "property": "relaxed structure and formation energy", "method": {"name": "r²SCAN", "program": "dft", "known_error": "On compounds other than oxides and halides in our tests, it missed measured formation enthalpies by 0.06 eV per atom and volumes by 1.6% on average. Its competing phases and elements may have used one too. Put on one zero, their energies agreed within 0.13 meV per atom in nine of ten, but about one magnetic run in fifty ended in another state."}, "notes": ["A learned potential took the relaxation's first steps, and DFT finished it. No distortion of lower symmetry was looked for, except any that an order of spins or orbitals brings, so the crystal may be unstable against one.", "The hull is built from a list of measured and predicted phases of these elements, in the same method. Most of those were relaxed by a learned potential and then loosely by DFT, which in a few left the potential's cell as it was.", "In our tests the cohesive energies of 22 transition metals missed by 0.4 eV per atom on average, and a compound carries its elements' errors in proportion.", "The states at the Fermi level are averaged over about 0.1 eV.", "A label such as Y1 counts that element's sites, in the structure's order.", "The formation energy is relative to fcc Ca, hcp Y (ferromagnetic in r²SCAN, unlike the real metal; the moments lower that metal by about 40 meV per Y atom) and trigonal Se.", "Our list of phases has no other structure of this formula, so none was compared."], "structure": {"cell": {"a": 5.785, "c": 11.58}, "sites": [["Ca", "2a", 0, 0, 0], ["Y", "2b", 0, 0, 0.5], ["Y", "4d", 0, 0.5, 0.25], ["Se", "4c", 0, 0.5, 0], ["Se", "4e", 0, 0, 0.2488]], "relaxed_in": "r²SCAN", "before_relaxation": {"source": "a calculated one from the Alexandria database", "space_group": "I4/mmm", "cell": {"a": 5.799, "c": 11.642}, "sites": [["Ca", "2a", 0, 0, 0], ["Y", "2b", 0, 0, 0.5], ["Y", "4d", 0, 0.5, 0.25], ["Se", "4c", 0, 0.5, 0], ["Se", "4e", 0, 0, 0.2484]]}}, "values": {"formation_energy_eV_per_atom": -2.075, "energy_above_hull_meV_per_atom": 14, "cohesive_energy_eV_per_atom": 5.14, "band_gap_eV": 0.0, "states_at_fermi_level_per_eV_per_atom": 0.38, "unenhanced_sommerfeld_coefficient_mJ_per_K2_per_mol_of_atoms": 0.9, "density_g_per_cm3": 5.34, "volume_Å3_per_atom": 24.23, "magnetic_order": "none", "dimensions_of_bonding": 3, "is_polar": false, "nearest_neighbours_Å": {"Ca–Se": 2.88, "Y–Se": 2.89}, "neighbours": {"Ca": "6 Se (2 at 2.88 and 4 at 2.89 Å) [CaSe₆ octahedron]", "Y1": "6 Se (4 at 2.89 and 2 at 2.91 Å) [YSe₆ octahedron]", "Y2": "6 Se (4 at 2.89 and 2 at 2.90 Å) [YSe₆ octahedron]", "Se1": "2 Ca at 2.89 Å and 4 Y (2 at 2.89 and 2 at 2.90 Å)", "Se2": "1 Ca at 2.88 Å and 5 Y (4 at 2.89 and 1 at 2.91 Å)"}, "lowest_mixture_of_other_formulas": [{"formula": "CaY2Se3", "space_group": "P-3m1", "share_of_atoms": 0.75, "formation_energy_eV_per_atom": -2.117, "structure_is_from": "OQMD"}, {"formula": "YSe", "space_group": "Fm-3m", "share_of_atoms": 0.25, "formation_energy_eV_per_atom": -2.008, "structure_is_from": "the Materials Project"}], "energy_above_that_mixture_meV_per_atom": 14}, "notes_on_the_results": {"notes": ["Through its 6 Se, Ca shares edges with 12 Y, and corners with 4 Ca (Ca–Se–Ca 180°) and 2 Y. Through its 6 Se, Y1 shares edges with 4 Ca and 8 Y, and corners with 2 Ca and 4 Y (Y–Se–Y 180°). Through its 6 Se, Y2 shares edges with 4 Ca and 8 Y, and corners with 6 Y (Y–Se–Y 179 to 180°).", "The relaxed crystal is itself among the listed phases, one from Alexandria.", "No lower state came from starting with parallel spins."]}, "run_times": {"relaxation_and_ground_state": ["The learned potential PET-MAD, first guess at the structure, which DFT may not use (8 atoms): 10 s on 4 vCPUs (Intel Xeon).", "r²SCAN single point, 5 runs (8 atoms): from 7 s (200 k-points, light settings) to 14 s (200 k-points, spin-polarised, light settings) on 4 vCPUs (AMD EPYC), summing to 55 s.", "r²SCAN relaxation (8 atoms, 200 k-points, 4 steps): 17 s on 4 vCPUs (AMD EPYC).", "r²SCAN relaxation (8 atoms, 432 k-points, 4 steps): 13 s on 16 vCPUs (AMD EPYC).", "r²SCAN single point with band energies (8 atoms, 245 k-points, bands at 105 k-points): 25 s on 4 vCPUs (AMD EPYC).", "Together these used 11 vCPU-minutes."]}}